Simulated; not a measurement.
{"formula": "Sc8MgHf2", "space_group": "C2/m", "property": "relaxed structure and formation energy", "method": {"name": "r²SCAN", "program": "dft", "known_error": "On alloys and other crystals with few anions or none in our tests, it missed measured formation enthalpies by 0.05 eV per atom and volumes by 1.5% on average. Its competing phases and elements may have used any of our builds. Put on one zero, their energies agreed within 0.13 meV per atom in nine of ten, but about one magnetic run in fifty ended in another state."}, "notes": ["A learned potential took the relaxation's first steps, and DFT finished it. No distortion of lower symmetry was looked for, except any that an order of spins or orbitals brings, so the crystal may be unstable against one.", "The values with spin–orbit coupling rest on a further run, with no atom moved and the spins started along c. All the others leave it out.", "The hull is built from a list of measured and predicted phases of these elements, in the same method. Most of those were relaxed by a learned potential and then loosely by DFT, which in a few left the potential's cell as it was.", "In our tests the cohesive energies of 22 transition metals missed by 0.4 eV per atom on average, and a compound carries its elements' errors in proportion.", "The states at the Fermi level are averaged over about 0.1 eV.", "A label such as Sc1 counts that element's sites, in the structure's order.", "The formation energy is relative to hcp Sc (ferromagnetic in r²SCAN, unlike the real metal; the moments lower that metal by about 40 meV per Sc atom), hcp Mg and hcp Hf.", "Our list of phases has no other structure of this formula, so none was compared.", "r²SCAN can give a metal moments that are too large, or that the real one lacks, and can choose the wrong order."], "structure": {"cell": {"a": 16.768, "b": 4.511, "c": 7.313, "beta": 105.39}, "sites": [["Sc", "4i", 0.0971, 0, 0.4545], ["Sc", "4i", 0.1846, 0, 0.9098], ["Sc", "4i", 0.3575, 0, 0.8074], ["Sc", "4i", 0.4526, 0, 0.2803], ["Mg", "2a", 0, 0, 0], ["Hf", "4i", 0.2742, 0, 0.3729]], "relaxed_in": "r²SCAN", "before_relaxation": {"source": "a calculated one from the Alexandria database", "space_group": "C2/m", "cell": {"a": 16.597, "b": 4.506, "c": 7.279, "beta": 105.43}, "sites": [["Sc", "4i", 0.0968, 0, 0.4542], ["Sc", "4i", 0.1845, 0, 0.9086], ["Sc", "4i", 0.3583, 0, 0.8092], ["Sc", "4i", 0.4521, 0, 0.2805], ["Mg", "2a", 0, 0, 0], ["Hf", "4i", 0.2745, 0, 0.3723]]}}, "values": {"formation_energy_eV_per_atom": 0.061, "energy_above_hull_meV_per_atom": 70, "cohesive_energy_eV_per_atom": 4.18, "band_gap_eV": 0.0, "states_at_fermi_level_per_eV_per_atom": 1.03, "unenhanced_sommerfeld_coefficient_mJ_per_K2_per_mol_of_atoms": 2.42, "density_g_per_cm3": 4.61, "volume_Å3_per_atom": 24.24, "magnetic_order": "antiferromagnetic", "kind_of_order_is_decided_in_this_method": true, "net_moment_μB_per_formula_unit": 0.0, "formation_energy_with_spin_orbit_eV_per_atom": 0.058, "band_gap_with_spin_orbit_eV": 0.0, "states_at_fermi_level_with_spin_orbit_per_eV_per_atom": 1.04, "dimensions_of_bonding": 3, "is_polar": false, "nearest_neighbours_Å": {"Sc–Hf": 3.11, "Sc–Sc": 3.18, "Sc–Mg": 3.28}, "neighbours": {"Sc1": "3 Hf (2 at 3.15 and 1 at 3.18 Å), 8 Sc at 3.18 to 3.49 Å and 1 Mg at 3.29 Å [cuboctahedron]", "Sc2": "8 Sc (3 at 3.18 and 5 at 3.26 Å), 3 Hf (2 at 3.26 and 1 at 3.32 Å) and 1 Mg at 3.33 Å [cuboctahedron]", "Sc3": "3 Hf (1 at 3.11 and 2 at 3.19 Å), 7 Sc at 3.18 to 3.41 Å and 2 Mg at 3.32 Å [cuboctahedron]", "Sc4": "9 Sc at 3.19 to 3.41 Å, 1 Hf at 3.24 Å and 2 Mg at 3.28 Å [cuboctahedron]", "Mg": "12 Sc at 3.28 to 3.33 Å [cuboctahedron]", "Hf": "10 Sc at 3.11 to 3.32 Å and 2 Hf at 3.16 Å [cuboctahedron]"}, "lowest_mixture_of_other_formulas": [{"formula": "Sc", "share_of_atoms": 0.57}, {"formula": "ScHf5", "space_group": "P-62m", "share_of_atoms": 0.218, "formation_energy_eV_per_atom": -0.006, "structure_is_from": "the Materials Project"}, {"formula": "Sc4Mg3", "space_group": "I4/mmm", "share_of_atoms": 0.212, "formation_energy_eV_per_atom": -0.036, "structure_is_from": "Alexandria"}], "energy_above_that_mixture_meV_per_atom": 70}, "run_times": {"relaxation_and_ground_state": ["The learned potential PET-MAD, first guess at the structure, which DFT may not use (11 atoms): 12 s on 4 vCPUs (AMD EPYC).", "r²SCAN single point, 2 runs (11 atoms): 16 s (135 k-points, light settings) and 34 s (48 k-points, spin-polarised) on 4 vCPUs (AMD EPYC).", "r²SCAN single point, 36 runs (spin-polarised): from 12 s (11 atoms, 135 k-points, light settings) to 2.6 min (22 atoms, 240 k-points) on 16 vCPUs (AMD EPYC), summing to 28 min.", "r²SCAN relaxation, 3 runs (spin-polarised, 5 steps): from 39 s (11 atoms, 160 k-points) to 89 s (22 atoms, 80 k-points) on 16 vCPUs (AMD EPYC), summing to 3.2 min.", "r²SCAN single point, 9 runs (spin-polarised, light settings): from 87 s to 4.5 min (both of those: 11 atoms, 135 k-points) on 16 vCPUs (AMD EPYC), summing to 27 min.", "r²SCAN single point with band energies (22 atoms, 240 k-points, bands at 258 k-points, spin-polarised): 3.4 min on 16 vCPUs (AMD EPYC).", "r²SCAN single point with density of states (22 atoms, 48 k-points, 384-point k-mesh for the density of states, spin-polarised): 50 s on 16 vCPUs (AMD EPYC).", "r²SCAN+SOC single point with density of states (22 atoms, 48 k-points, 384-point k-mesh for the density of states): 8.6 min on 16 vCPUs (AMD EPYC).", "Together these used 19 vCPU-hours."]}}